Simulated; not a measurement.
{"formula": "MoCrGa", "space_group": "I4mm", "property": "relaxed structure and formation energy", "method": {"name": "r²SCAN", "program": "dft", "known_error": "On magnetic metals in our tests, it missed measured formation enthalpies by 0.08 eV per atom and volumes by 2% on average. Its competing phases and elements may have used any of our builds. Put on one zero, their energies agreed within 0.13 meV per atom in nine of ten, but about one magnetic run in fifty ended in another state."}, "notes": ["A learned potential took the relaxation's first steps, and DFT finished it. No distortion of lower symmetry was looked for, except any that an order of spins or orbitals brings, so the crystal may be unstable against one.", "The hull is built from a list of measured and predicted phases of these elements, in the same method. Most of those were relaxed by a learned potential and then loosely by DFT, which in a few left the potential's cell as it was.", "In our tests the cohesive energies of 22 transition metals missed by 0.4 eV per atom on average, and a compound carries its elements' errors in proportion.", "The states at the Fermi level are averaged over about 0.1 eV.", "The formation energy is relative to bcc Mo, antiferromagnetic bcc Cr and α-Ga.", "Our list of phases has no other structure of this formula, so none was compared.", "r²SCAN puts the magnetic metals Cr, Fe and Co too low in energy beside many of their compounds, so one that has been made can seem unstable, most of all where that element is among its competing phases. In our tests, the formation energies of CoSb, Co₂P, Zr₂Co, HfCo₂, FeGe, FeSi and Cr₃Si lay about 0.1 to 0.2 eV per atom above measured ones, but those of Pt's alloys with Cr or Fe (CrPt₃, FePt, FePt₃ and Fe₃Pt) lay about as far below.", "r²SCAN can give a metal moments that are too large, or that the real one lacks, and can choose the wrong order."], "values": {"formation_energy_eV_per_atom": 0.0, "energy_above_hull_meV_per_atom": 142, "cohesive_energy_eV_per_atom": 3.99, "band_gap_eV": 0.0, "states_at_fermi_level_per_eV_per_atom": 0.3, "unenhanced_sommerfeld_coefficient_mJ_per_K2_per_mol_of_atoms": 0.7, "density_g_per_cm3": 8.46, "volume_Å3_per_atom": 14.24, "magnetic_order": "antiferromagnetic", "kind_of_order_is_decided_in_this_method": true, "net_moment_μB_per_formula_unit": 0.0, "dimensions_of_bonding": 3, "is_polar": true, "nearest_neighbours_Å": {"Mo–Cr": 2.57, "Cr–Ga": 2.67}, "neighbours": {"Mo": "5 Cr (4 at 2.57 and 1 at 3.02 Å), 5 Ga (4 at 2.71 and 1 at 2.78 Å) and 4 Mo at 3.14 Å", "Cr": "5 Mo (4 at 2.57 and 1 at 3.02 Å) and 5 Ga (4 at 2.67 and 1 at 2.84 Å)", "Ga": "5 Cr (4 at 2.67 and 1 at 2.84 Å), 5 Mo (4 at 2.71 and 1 at 2.78 Å) and 4 Ga at 3.14 Å"}, "shortest_distances_of_other_pairs_Å": {"Cr–Cr": 3.14}, "lowest_mixture_of_other_formulas": [{"formula": "Mo3Ga", "space_group": "Pm-3n", "share_of_atoms": 0.444, "formation_energy_eV_per_atom": -0.187, "structure_is_from": "the Materials Project"}, {"formula": "CrGa", "space_group": "P4/mmm", "share_of_atoms": 0.37, "formation_energy_eV_per_atom": -0.126, "structure_is_by_analogy": true}, {"formula": "Cr4Ga", "space_group": "I4/m", "share_of_atoms": 0.185, "formation_energy_eV_per_atom": -0.062, "structure_is_from": "Alexandria"}], "energy_above_that_mixture_meV_per_atom": 142}, "structure": {"cell": {"a": 3.145, "c": 8.64}, "sites": [["Mo", "2a", 0, 0, 0], ["Cr", "2a", 0, 0, 0.35], ["Ga", "2a", 0, 0, 0.6787]], "relaxed_in": "r²SCAN", "before_relaxation": {"source": "a calculated one from the Alexandria database", "space_group": "I4mm", "cell": {"a": 3.132, "c": 8.65}, "sites": [["Mo", "2a", 0, 0, 0], ["Cr", "2a", 0, 0, 0.3544], ["Ga", "2a", 0, 0, 0.6835]]}}, "notes_on_the_results": {"notes": ["It has no gap, as the valence and conduction bands overlap, by at least 0.43 eV."]}, "run_times": {"relaxation_and_ground_state": ["The learned potential PET-OMat, first guess at the structure, which DFT may not use (3 atoms): 11 s on 4 vCPUs (AMD EPYC).", "r²SCAN single point, 3 runs (3 atoms, spin-polarised): from 9 s (243 k-points) to 28 s (784 k-points, light settings) on 4 vCPUs (Intel Xeon), summing to 65 s.", "r²SCAN relaxation, 2 runs (3 atoms, 864 k-points, 7 steps): 20 s and 30 s (spin-polarised) on 4 vCPUs (Intel Xeon).", "r²SCAN relaxation, 2 runs (spin-polarised, 6 steps): 12 s (6 atoms, 432 k-points) and 25 s (3 atoms, 5,400 k-points) on 16 vCPUs.", "r²SCAN single point, 16 runs: from 9 s (3 atoms, 800 k-points, light settings) to 58 s (6 atoms, 968 k-points, spin-polarised) on 4 vCPUs (Intel Xeon), summing to 5.9 min.", "r²SCAN single point with band energies, 2 runs (6 atoms, 968 k-points, spin-polarised): 13 s (bands at 247 k-points) and 26 s (bands at 722 k-points) on 16 vCPUs (Intel Xeon).", "r²SCAN single point with band energies, 2 runs (6 atoms, 968 k-points, bands at 20 k-points, spin-polarised): 27 to 38 s each on 4 vCPUs (Intel Xeon).", "Together these used 57 vCPU-minutes."]}}